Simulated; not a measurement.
{"formula": "BaAl2TeO6", "space_group": "C2/c", "property": "orbital make-up of the electronic states", "method": {"name": "r²SCAN, with Löwdin's projections of the states", "program": "our DFT code", "known_error": "In our tests on 61 crystals, our DFT code and VASP agreed within 0.05 eV on a centre and 1 point on a share nine times in ten, but another choice of orbitals often changes a share by 10 to 60% of itself, and typically moves a centre by 0.1 eV, or by 0.3 for an early metal's d and 0.7 for a metal's p."}, "notes": ["Our DFT code projects the states on free atoms' orbitals, made orthogonal by Löwdin's method, and our own script averages over energy, so counts and shares are approximate.", "A shell's centre is the mean energy of the middle 80% of its filled states, over all its element's atoms, and its marks are the means around their 10% and 90% points. Its count includes its share of the bonds, so a formally empty shell has one too.", "What a shell has below the lowest energy that is counted, as in the 2s bands of N, O and F, is left out, so its count can be short.", "Energies are from the valence-band top, and states are counted down to −12 eV, or −17 for Ba 5p and Te 5s. A shell may have gaps between its marks, so its centre is a mean and needn't be a level. Weight in a distant band can pull a mark far out, and the centre too.", "The shares of the highest filled and the lowest empty state are means over any states that are degenerate with them. Those within 0.3 eV can differ, since a flatter band nearby can outweigh that state.", "The rest of the states lies in shells that aren't named, such as most elements' outer s, or in no orbital, as between the atoms. Most metals' empty p shells aren't projected on, so their neighbours' counts and shares take in part of that weight.", "The empty d shell of Ba is projected on for the shares, and not for the counts.", "The d shell of Ba is wide enough to take in part of the neighbours' states, so its weight in the filled states can be too high.", "These states are calculated without spin–orbit coupling, which would split Ba 5p and Te 5p.", "The remaining notes are on the crystal's structure and ground state.", "The gap in r²SCAN is typically 20 to 30% too narrow, by our tests."], "structure": {"cell": {"a": 10.567, "b": 10.021, "c": 5.891, "beta": 106.76}, "sites": [["Ba", "4e", 0, 0.1487, 0.25], ["Al", "8f", 0.2286, 0.0913, 0.809], ["Te", "4e", 0, 0.6423, 0.25], ["O", "8f", 0.1098, 0.3489, 0.1002], ["O", "8f", 0.1168, 0.2276, 0.6886], ["O", "8f", 0.1898, 0.0115, 0.0504]], "relaxed_in": "r²SCAN", "starting_structure": "a calculated one from the Alexandria database"}, "values": {"filled_shells": {"Ba 5p": {"electrons_per_atom": 5.9, "centre_eV": -10.39, "lower_mark_eV": -10.6, "upper_mark_eV": -8.3}, "Al 3p": {"electrons_per_atom": 0.7, "centre_eV": -3.74, "lower_mark_eV": -7.0, "upper_mark_eV": -1.8}, "Te 5s": {"electrons_per_atom": 1.4, "centre_eV": -8.23, "lower_mark_eV": -10.7, "upper_mark_eV": -0.2}, "Te 5p": {"electrons_per_atom": 1.8, "centre_eV": -4.78, "lower_mark_eV": -6.3, "upper_mark_eV": -1.1}, "O 2p": {"electrons_per_atom": 5.2, "centre_eV": -2.7, "lower_mark_eV": -5.9, "upper_mark_eV": -1.0}}, "shares_within_0.3_eV_of_the_valence_band_top_percent": {"O 2p": 72, "Te 5s": 12, "Te 5p": 9, "Al 3p": 1, "Ba 5d": 1, "the rest": 5}, "shares_within_0.3_eV_of_the_conduction_band_bottom_percent": {"Te 5p": 55, "O 2p": 21, "Al 3p": 5, "Ba 5d": 2, "the rest": 17}, "shares_of_the_highest_filled_state_percent": {"O 2p": 75, "Te 5s": 11, "Te 5p": 7, "Al 3p": 1, "the rest": 6}, "shares_of_the_lowest_empty_state_percent": {"Te 5p": 53, "O 2p": 21, "Al 3p": 4, "Ba 5d": 1, "the rest": 21}}, "ground_state": {"method": "r²SCAN", "program": "our DFT code", "energy_above_hull_meV_per_atom": 96, "magnetic_order": "none"}, "notes_on_the_results": {"notes": ["The highest energy at which Ba 5p holds most of the states is −10.20 eV, with no empty range between that and the next filled states."]}, "run_times": {"this_property": ["Our DFT code, r²SCAN single point with density of states, 2 runs (20 atoms, 80 k-points, 640-point k-mesh for the density of states): 35 to 36 s each on 16 vCPUs (AMD EPYC).", "Of these, the runs added for the analysis of the shells (methods run: r²SCAN) used 9.3 vCPU-minutes.", "Of these, the runs added for the analysis of the band edges (methods run: r²SCAN) used 9.6 vCPU-minutes.", "A calculation may also rest on runs that weren't added for it."]}}